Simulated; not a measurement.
{"material": "amorphous B₆₇Si₃₃ at 2.171 g/cm³", "family": "covalent amorphous films", "design": {"base": "B", "second": "Si", "second_percent": 33, "third": null, "third_percent": 0, "fourth": null, "fourth_percent": 0, "packing": 91}, "nominal_atomic_percent": {"B": 67.0, "Si": 33.0}, "method": "One cell of this glass, which learned potentials quenched from the melt and DFT then relaxed. One cell's values scatter about the glass's. Springs hindered gas molecules from forming while it was hot, and where there is Si they also hinder any O from bonding to C or H. The density is an input. So fast a quench leaves far more dangling bonds than a real film has, and the composition may really crystallise or unmix. VASP then calculated the cells in r²SCAN+rVV10 at one k-point, without spin. A cell counts as relaxed if no force is over 0.15 eV/Å. A learned potential proposes how the ions follow a strain or a field, and directions in which it slides are pinned. That can leave one cell's modulus a fifth too high. The moduli are Voigt's averages, an upper bound. Neighbours are counted within 0.4 Å of the sum of their covalent radii but not across four-membered rings, and their means are over the atoms other than hydrogen. The mean bond length averages each kind of bond's median, and leaves out bonds to hydrogen. The formation energy is from the elements' crystals and molecules, whose runs had their own cutoff and k-meshes, with no correction. The electrons' responses are plain r²SCAN's. The spectrum is of independent electrons on a finer mesh, with the empty bands raised by HSE06's shift. The index is at 633 nm, from ε∞ in a finite field, with that spectrum's dispersion. A defect's absorption can pull a cell's index below √ε∞.", "check_against_measurements": {"summary": "Against measurements on deposited films, at their measured densities, this method's mean error, and its root-mean-square error in a change, were: Young's modulus 15% high and 31% (9 cases, and 4 with no value); index 31% high and 76% (10 cases, and 7 with no value); dielectric constant κ 4% low and 23% (13 cases, and 1 with no value). Over amorphous materials of all sorts, they were 1% high and 2% for 50 bond lengths, and 1% high and 13% for 53 coordination numbers. The index did no better than predicting no change. No formation energy or thermal conductivity was compared.", "properties": {"Young's modulus": {"bar": "missed, with an error in a change of 31%, against a bar of 22% and 143% for predicting no change", "least_change_taken_as_resolved": "37%"}, "dielectric constant κ": {"bar": "missed, with an error in a change of 23%, against a bar of 15% and 40% for predicting no change", "least_change_taken_as_resolved": "27%"}, "mean bond length": {"bar": "missed, with an error in a change of 2.7% among films, against a bar of 2% and 22% for predicting no change", "least_change_taken_as_resolved": "4%"}, "mean coordination number": {"bar": "missed, with an error in a change of 13% (15% among films), against a bar of 10% and 69% for predicting no change", "least_change_taken_as_resolved": "17%"}}, "failed": {"refractive index": "an error in a change of 76%, against a bar of 3.5% and 18% for predicting no change"}}, "atoms_in_the_cell": {"B": 68, "Si": 33}, "density_g_per_cm3": 2.171, "mean_coordination": 5.208, "mean_bond_length_angstrom": 1.926, "formation_energy_ev_per_atom": 0.315, "pressure_gpa": -0.531, "failures": ["It gave no elastic constants. The learned potential, which proposes the ions' moves, kept sliding into other minima."], "structure_from_the_learned_potential": {"cubic_cell_side_angstrom": 10.833, "positions_angstrom": {"B": [[7.443, 9.226, 1.89], [6.159, 10.175, 5.155], [1.975, 4.904, 9.776], [3.038, 2.83, 0.638], [4.997, 4.572, 7.618], [4.765, 10.641, 10.215], [3.752, 3.302, 4.746], [7.733, 6.629, 9.491], [3.385, 10.093, 9.132], [6.51, 8.767, 6.012], [5.634, 3.105, 6.966], [0.543, 4.036, 6.857], [8.411, 9.244, 0.371], [3.205, 4.789, 5.255], [3.638, 5.338, 6.825], [0.367, 10.191, 9.516], [6.222, 6.138, 10.3], [8.831, 8.17, 1.741], [4.262, 0.984, 9.191], [6.417, 6.357, 1.376], [2.819, 8.447, 9.469], [0.315, 5.666, 6.865], [6.382, 4.265, 4.899], [3.622, 8.798, 7.902], [6.317, 7.691, 9.448], [0.95, 5.484, 0.261], [4.72, 8.872, 2.635], [3.211, 8.69, 1.944], [4.775, 4.823, 4.212], [4.82, 2.289, 5.673], [3.423, 0.34, 3.806], [5.468, 7.466, 0.236], [8.875, 7.345, 10.833], [2.179, 7.759, 8.036], [6.475, 4.825, 6.692], [6.504, 2.7, 5.397], [10.657, 9.537, 8.015], [0.783, 8.352, 7.218], [7.785, 5.804, 0.198], [3.42, 4.279, 10.502], [0.451, 4.168, 1.322], [1.916, 9.778, 10.117], [8.341, 6.478, 1.661], [7.936, 8.418, 9.655], [2.008, 0.805, 7.582], [1.764, 0.399, 9.27], [7.402, 7.598, 2.624], [10.692, 7.172, 6.462], [5.349, 3.01, 4.108], [1.988, 3.343, 2.037], [2.728, 1.751, 9.032], [0.401, 0.372, 8.106], [2.429, 8.703, 6.553], [3.807, 3.544, 6.549], [5.978, 8.188, 1.788], [0.616, 3.926, 10.325], [3.138, 10.309, 7.087], [5.192, 6.139, 6.805], [5.942, 5.807, 5.227], [1.799, 5.176, 1.864], [2.679, 5.674, 0.408], [9.953, 4.655, 7.587], [3.356, 4.395, 1.416], [4.976, 10.242, 3.829], [3.424, 9.503, 3.415], [4.192, 6.227, 5.321], [0.921, 8.457, 9.191], [2.205, 3.17, 9.891]], "Si": [[9.799, 3.614, 9.273], [7.081, 7.355, 4.608], [5.03, 5.072, 2.281], [4.577, 1.511, 0.597], [2.09, 5.784, 7.996], [3.488, 7.49, 0.283], [7.879, 0.454, 7.554], [5.155, 4.583, 9.614], [6.049, 1.679, 8.389], [6.977, 10.715, 3.228], [5.169, 1.364, 2.822], [8.198, 3.795, 0.106], [1.355, 6.584, 3.329], [7.443, 0.943, 5.332], [5.461, 7.969, 7.61], [2.607, 2.159, 3.622], [9.635, 1.404, 8.709], [8.661, 9.139, 7.894], [2.113, 2.782, 7.281], [0.054, 7.244, 10.638], [9.345, 4.654, 1.871], [6.272, 9.346, 10.762], [8.712, 7.442, 6.228], [1.577, 9.439, 1.236], [2.989, 7.829, 4.704], [1.176, 5.06, 5.137], [10.8, 8.127, 2.13], [4.367, 0.336, 5.71], [6.284, 2.711, 10.425], [1.0, 2.199, 0.529], [9.657, 10.774, 10.611], [8.15, 5.627, 7.656], [1.035, 10.282, 6.293]]}}, "structure_relaxed_by_dft": {"cubic_cell_side_angstrom": 10.833, "positions_angstrom": {"B": [[7.438, 9.223, 1.963], [6.064, 10.128, 5.127], [1.973, 4.876, 9.776], [3.06, 2.853, 0.661], [5.014, 4.519, 7.628], [4.909, 10.656, 10.126], [3.796, 3.341, 4.728], [7.715, 6.649, 9.505], [3.422, 10.065, 9.068], [6.427, 8.707, 5.941], [5.711, 3.092, 6.923], [0.674, 4.175, 7.132], [8.371, 9.246, 0.381], [3.195, 4.786, 5.244], [3.67, 5.304, 6.824], [0.405, 10.162, 9.556], [6.201, 6.152, 10.28], [8.838, 8.206, 1.794], [4.206, 0.955, 9.214], [6.428, 6.378, 1.378], [2.845, 8.444, 9.46], [0.184, 5.627, 6.684], [6.408, 4.18, 5.127], [3.614, 8.783, 7.859], [6.3, 7.677, 9.433], [0.932, 5.49, 0.246], [4.629, 8.755, 2.762], [3.154, 8.466, 2.081], [4.829, 4.81, 4.233], [4.812, 2.271, 5.639], [3.439, 0.486, 3.688], [5.447, 7.463, 0.275], [8.859, 7.361, 0.017], [2.176, 7.721, 8.028], [6.511, 4.904, 6.778], [6.491, 2.561, 5.328], [10.657, 9.535, 8.036], [0.776, 8.347, 7.19], [7.772, 5.839, 0.212], [3.43, 4.273, 10.491], [0.486, 4.177, 1.364], [1.971, 9.799, 10.121], [8.337, 6.489, 1.662], [7.918, 8.445, 9.673], [1.919, 0.827, 7.537], [1.755, 0.401, 9.219], [7.442, 7.634, 2.666], [10.667, 7.2, 6.423], [5.363, 2.995, 4.102], [2.009, 3.421, 2.058], [2.712, 1.752, 8.976], [0.361, 0.369, 8.127], [2.397, 8.715, 6.53], [3.826, 3.525, 6.528], [5.952, 8.164, 1.864], [0.637, 3.891, 10.354], [3.066, 10.335, 7.068], [5.19, 6.122, 6.832], [5.985, 5.764, 5.254], [1.822, 5.22, 1.855], [2.674, 5.678, 0.378], [9.967, 4.719, 7.681], [3.372, 4.43, 1.413], [4.902, 10.226, 3.821], [3.378, 9.836, 2.954], [4.251, 6.169, 5.347], [0.954, 8.468, 9.206], [2.211, 3.139, 9.931]], "Si": [[9.822, 3.583, 9.301], [7.107, 7.306, 4.61], [5.027, 5.109, 2.293], [4.621, 1.556, 0.577], [2.116, 5.746, 7.983], [3.482, 7.473, 0.269], [7.869, 0.432, 7.526], [5.164, 4.566, 9.618], [6.095, 1.647, 8.393], [6.998, 10.721, 3.257], [5.222, 1.394, 2.792], [8.223, 3.844, 0.139], [1.323, 6.59, 3.324], [7.452, 0.844, 5.311], [5.447, 7.958, 7.594], [2.509, 2.318, 3.687], [9.606, 1.421, 8.655], [8.667, 9.16, 7.939], [2.134, 2.753, 7.251], [0.047, 7.256, 10.654], [9.401, 4.675, 1.934], [6.283, 9.305, 10.791], [8.709, 7.514, 6.219], [1.67, 9.551, 1.331], [2.97, 7.662, 4.739], [1.135, 4.825, 4.944], [10.824, 8.19, 2.109], [4.313, 0.324, 5.691], [6.35, 2.725, 10.412], [1.038, 2.204, 0.645], [9.599, 10.722, 10.5], [8.181, 5.74, 7.69], [0.837, 10.275, 6.246]]}}, "run_times": ["melt and quenches on learned NEPs in LAMMPS, and an anneal on PET-MAD-S 1.6, 6 runs (99 to 101 atoms): 4,663 to 5,884 s each on 4 vCPUs (AMD EPYC).", "r²SCAN+rVV10 relaxation in VASP, 6 runs (99 to 101 atoms): 346 to 851 s each on 16 vCPUs (AMD EPYC, Intel Xeon).", "r²SCAN response to a field in VASP, with no result, 3 runs: 25 to 53 s each on 16 vCPUs (AMD EPYC, Intel Xeon).", "r²SCAN+rVV10 elastic constants in VASP, 4 runs (99 to 101 atoms): 609 to 833 s each on 16 vCPUs (AMD EPYC, Intel Xeon).", "HSE06 levels in VASP, 4 runs (99 to 101 atoms): 45 to 54 s each on 16 vCPUs (AMD EPYC, Intel Xeon).", "r²SCAN optical spectrum in VASP, 4 runs (99 to 101 atoms): 184 to 223 s each on 16 vCPUs (AMD EPYC, Intel Xeon).", "r²SCAN response to a field in VASP (101 atoms): 1,045 s on 16 vCPUs (AMD EPYC).", "r²SCAN+rVV10 force constants in VASP (101 atoms): 621 s on 16 vCPUs (AMD EPYC).", "r²SCAN+rVV10 elastic constants in VASP, with no result, 2 runs: 308 to 406 s each on 16 vCPUs (AMD EPYC, Intel Xeon)."]}